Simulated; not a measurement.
{"formula": "Ba3Cd2As4", "space_group": "C2/m", "property": "plasma frequency and Fermi velocity", "method": {"name": "r²SCAN+rVV10", "program": "The DFT code and BoltzTraP2 26.3.1", "known_error": "In our tests on 28 metals, its plasma frequencies missed the measured ones by 13% in the median and were mostly too high, most of all in the magnets Fe and FeSn, at 1.7 and 2.6 times the measured."}, "notes": ["The sums over the Fermi surface are at 300 K, without spin–orbit coupling. The plasma frequency is Drude's, unscreened. All electrons are taken to have one mean free path λ, which isn't calculated. Correlations that make electrons heavier are left out."], "caution": "Some of these results are doubtful; see the notes after them.", "values": {"plasma_frequency_eV": 0.84, "rms_fermi_velocity_1e5_m_per_s": 2.94, "resistivity_times_mean_free_path_1e-16_ohm_m2": 223, "lowest_plasma_frequency_eV": 0.23, "highest_plasma_frequency_eV": 1.12, "resistivity_times_mean_free_path_along_best_axis_1e-16_ohm_m2": 133, "resistivity_times_mean_free_path_along_worst_axis_1e-16_ohm_m2": null}, "structure": {"cell": {"a": 17.075, "b": 4.6, "c": 7.29, "beta": 112.24}, "sites": [["Ba", "2a", 0, 0, 0], ["Ba", "4i", 0.1425, 0, 0.5782], ["Cd", "4i", 0.3313, 0, 0.0292], ["As", "4i", 0.2073, 0, 0.1907], ["As", "4i", 0.4946, 0, 0.3256]], "relaxed_in": "r²SCAN+rVV10", "starting_structure": "a measured one from the Crystallography Open Database"}, "ground_state": {"method": "r²SCAN+rVV10", "program": "dft", "energy_above_hull_meV_per_atom": 0, "magnetic_order": "none"}, "notes_on_the_results": {"notes": ["The plasma frequency is 1.12 eV at 2° from c, 0.90 along b and 0.23 at 2° from the normal to the bc plane, with a root mean square of 0.84. On their own k-mesh, these sums have 0.092 states per eV and atom at the Fermi level.", "The resistivity times λ is 133 × 10⁻¹⁶ Ω m² at 2° from c, 185 along b and 2000 at 2° from the normal to the bc plane, with a harmonic mean of 223. A product of over 999 isn't given as a value, since it is only rough, and the k-mesh's noise can make it far too low.", "These figures aren't quite converged: between the two densest k-meshes that were used, the lowest, the middle and the highest plasma frequency differ by 0.01, 0.03 and 0.04 eV, and their root mean square by 3%.", "A check of the slopes at some points suggests that the interpolation makes the plasma frequency about 6% too low.", "In this method it has few carriers, whose number rests on a slight overlap of the bands, so these figures are only rough.", "The remaining notes are on the crystal's structure and ground state.", "The ground state's bands, in r²SCAN+rVV10, touch or overlap only slightly, and that functional can close a real gap."]}, "run_times": {"this_property": ["r²SCAN+rVV10 single point with band energies, 17 runs (9 atoms, 96 k-points): from 11 s (bands at 86 k-points) to 1.9 min (bands at 2,720 k-points) on 16 vCPUs (AMD EPYC), summing to 16 min.", "BoltzTraP2, band interpolation and Boltzmann transport, 4 runs (9 atoms, 3 bands): from 2 s (86 irreducible k-points) to 9 s (1,690 irreducible k-points) on 4 vCPUs (AMD EPYC), summing to 17 s.", "BoltzTraP2, band interpolation and Boltzmann transport, 2 runs (9 atoms, 3 bands): 83 s (5,441 irreducible k-points) and 13 min (14,288 irreducible k-points) on 32 vCPUs.", "Together these used 12 vCPU-hours."]}}